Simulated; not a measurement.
{"formula": "Ti6Zn5Sn", "space_group": "Cmmm", "property": "Bader charges", "method": {"name": "r²SCAN, with Bader's analysis of the density", "program": "our DFT code", "known_error": "In our tests on over 100 crystals, our DFT code's and VASP's mean charges of an element differed by 0.01 e in the median, and by about 0.3 e at most, in perchlorates, where our DFT code's match a calculation with all the electrons."}, "notes": ["Sites are numbered by element in the order of the structure's list, and are given only where an element's atoms differ by 0.05 e or more.", "A Bader charge is not an oxidation state: in a salt it's usually smaller, and in an alloy it also counts how the atoms share the space.", "Our own script averages the atoms' charges, and gives any maximum of the density on a bond between two like atoms of a non-metal or metalloid to those atoms.", "Electrons between the atoms, as in an electride, count as an atom's unless the density has a maximum there.", "The values leave out spin–orbit coupling.", "The remaining notes are on the crystal's structure and ground state.", "r²SCAN can give a metal moments that are too large, or that the real one lacks, and can choose the wrong order."], "structure": {"cell": {"a": 3.985, "b": 11.994, "c": 8.05}, "sites": [["Ti", "4k", 0, 0, 0.2363], ["Ti", "8n", 0, 0.3313, 0.2402], ["Zn", "2b", 0.5, 0, 0], ["Zn", "4i", 0, 0.1671, 0], ["Zn", "4j", 0, 0.1739, 0.5], ["Sn", "2c", 0.5, 0, 0.5]], "relaxed_in": "r²SCAN", "starting_structure": "a calculated one from the Alexandria database"}, "values": {"mean_charges_e": {"Ti": 0.99, "Zn": -0.95, "Sn": -1.17}, "charges_of_unlike_sites_e": {"Zn1": -1.04, "Zn2": -1.06, "Zn3": -0.81}, "mean_basin_volumes_Å3": {"Ti": 12.4, "Zn": 18.5, "Sn": 25.4}}, "ground_state": {"method": "r²SCAN", "program": "our DFT code", "energy_above_hull_meV_per_atom": 16, "magnetic_order": "antiferromagnetic"}, "run_times": {"this_property": ["Our DFT code, r²SCAN single point with Bader charges (24 atoms, 384 k-points, spin-polarised): 1.7 min on 16 vCPUs (AMD EPYC)."]}}